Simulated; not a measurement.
{"formula": "Cu14AuSn", "space_group": "Amm2", "property": "electric field gradients and quadrupole couplings", "method": {"name": "r²SCAN", "program": "dft", "known_error": "These runs use's own PAW data, which differ from the ground state's."}, "notes": ["The gradients are for atoms at rest. Vzz is the tensor's principal value of largest size. A coupling is the size of eQVzz/h, for the isotope's tabulated quadrupole moment Q (Stone, IAEA, INDC(NDS)-0833, 2021). A site's number counts its element's sites in the structure's order.", "Spin–orbit coupling is left out, which can move the gradients at and beside Au and Sn. In our tests it moved some heavy elements' by next to nothing, and Bi's in Bi₂Se₃ by over half."], "caution": "Some of these results are doubtful; see the notes after them.", "structure": {"cell": {"a": 8.478, "b": 5.317, "c": 8.937}, "sites": [["Cu", "2a", 0, 0, 0], ["Cu", "2a", 0, 0, 0.4995], ["Cu", "4c", 0.24, 0, 0.1666], ["Cu", "4c", 0.2411, 0, 0.6671], ["Cu", "4d", 0, 0.2502, 0.2474], ["Cu", "4e", 0.5, 0.249, 0.0918], ["Cu", "8f", 0.2341, 0.2488, 0.9222], ["Au", "2b", 0.5, 0, 0.8424], ["Sn", "2b", 0.5, 0, 0.3422]], "relaxed_in": "r²SCAN", "starting_structure": "a calculated one from the Alexandria database"}, "values": {"sites": {"Cu1": {"Vzz_1e21_V_per_m2": -0.77, "asymmetry": 0.26, "isotope": "63Cu", "quadrupole_coupling_size_MHz": 4.12, "highest_NQR_line_MHz": 2.08}, "Cu2": {"Vzz_1e21_V_per_m2": -0.82, "asymmetry": 0.33, "isotope": "63Cu", "quadrupole_coupling_size_MHz": 4.37, "highest_NQR_line_MHz": 2.22}, "Cu3": {"Vzz_1e21_V_per_m2": 0.73, "asymmetry": 0.95, "isotope": "63Cu", "quadrupole_coupling_size_MHz": 3.87, "highest_NQR_line_MHz": 2.21}, "Cu4": {"Vzz_1e21_V_per_m2": -0.97, "asymmetry": 0.09, "isotope": "63Cu", "quadrupole_coupling_size_MHz": 5.14, "highest_NQR_line_MHz": 2.57}, "Cu5": {"Vzz_1e21_V_per_m2": null}, "Cu6": {"Vzz_1e21_V_per_m2": -2.97, "asymmetry": 0.63, "isotope": "63Cu", "quadrupole_coupling_size_MHz": 15.8, "highest_NQR_line_MHz": 8.42}, "Cu7": {"Vzz_1e21_V_per_m2": -1.2, "asymmetry": 1.0, "isotope": "63Cu", "quadrupole_coupling_size_MHz": 6.38, "highest_NQR_line_MHz": 3.68}, "Au": {"Vzz_1e21_V_per_m2": -10.1, "asymmetry": 0.48, "Vzz_axis": "along c", "isotope": "197Au", "quadrupole_coupling_size_MHz": 133, "highest_NQR_line_MHz": 69.1}, "Sn": {"Vzz_1e21_V_per_m2": -4.59, "asymmetry": 0.91}}}, "ground_state": {"method": "r²SCAN", "program": "dft", "energy_above_hull_meV_per_atom": 66, "magnetic_order": "none"}, "notes_on_the_results": {"notes": ["In 10²¹ V/m², Vzz comes out as +0.42 (asymmetry 0.60) at Cu5. That isn't given as a value, since it changes much with the k-points.", "At Au, a coarser mesh of k-points changes the gradient by 10%.", "By Löwdin's projections in the DFT code, Au's d orbitals hold 9.69 electrons, and dxy + dx²−y² − (dxz + dyz)/2 − dz² is −0.02, with z along the axis of Vzz. These counts move charge from anions to cations, so they compare only between sites with like neighbours, and to about 0.03 electron. A positive imbalance makes Vzz more positive, but uneven p orbitals, which aren't counted, often outweigh it.", "The gradient at Au is less sure than the known error says. Those of linear gold(I) were 11 to 38% too small, and those of square-planar gold(III) up to 1.9 mm/s off, most of all where the measured one is near zero.", "At Cu1, Cu2, Cu3, Cu4, Cu6, Cu7 and Sn, a coarser mesh of k-points may change the gradient by up to a quarter, or by 0.04 × 10²¹ V/m² where it is small.", "Where the asymmetry is near 1, Vzz's sign and axis say little."]}, "run_times": {"this_property": ["r²SCAN single point with electric field gradients (16 atoms, 1,008 k-points): 2.5 min on 4 vCPUs (Intel Xeon).", "r²SCAN single point with electric field gradients on a coarser k-mesh as a check (16 atoms, 500 k-points): 96 s on 4 vCPUs (Intel Xeon).", "r²SCAN single point (16 atoms, 1,024 k-points): 2.9 min on 16 vCPUs (Intel Xeon).", "Together these used 62 vCPU-minutes."]}}